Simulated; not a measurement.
{"formula": "YB2C", "space_group": "Pbam", "property": "orbital make-up of the electronic states", "method": {"name": "r²SCAN, with Löwdin's projections of the states", "program": "our DFT code", "known_error": "In our tests on 61 crystals, our DFT code and VASP agreed within 0.05 eV on a centre and 1 point on a share nine times in ten, but another choice of orbitals often changes a share by 10 to 60% of itself, and typically moves a centre by 0.1 eV, or by 0.3 for an early metal's d and 0.7 for a metal's p."}, "notes": ["Our DFT code projects the states on free atoms' orbitals, made orthogonal by Löwdin's method, and our own script averages over energy, so counts and shares are approximate.", "A shell's centre is the mean energy of the middle 80% of its filled states, over all its element's atoms, and its marks are the means around their 10% and 90% points. Its count includes its share of the bonds, so a formally empty shell has one too.", "Energies are from the Fermi level, and states are counted down to −17 eV. A shell may have gaps between its marks, so its centre is a mean and needn't be a level. Weight in a distant band can pull a mark far out, and the centre too.", "Densities of states are of both spins, and are converged to about 5%, except beside narrow peaks and in dips. Those at the Fermi level are averaged over about 0.1 eV, so beside a steep edge they take in its tail.", "The rest of the states lies in shells that aren't named, such as most elements' outer s, or in no orbital, as between the atoms. Most metals' empty p shells aren't projected on, so their neighbours' counts and shares take in part of that weight.", "The d shell of Y is wide enough to take in part of the neighbours' states, so its weight in the filled states and at the Fermi level can be too high."], "structure": {"cell": {"a": 6.732, "b": 6.838, "c": 3.74}, "sites": [["Y", "4g", 0.1881, 0.1931, 0], ["B", "4h", 0.097, 0.9054, 0.5], ["B", "4h", 0.1521, 0.4671, 0.5], ["C", "4h", 0.0417, 0.6773, 0.5]], "relaxed_in": "r²SCAN", "starting_structure": "a calculated one from the Materials Cloud three-dimensional crystals database, as copied in the data set Massive Atomic Diversity"}, "values": {"filled_shells": {"Y 4d": {"electrons_per_atom": 1.9, "centre_eV": -3.93, "lower_mark_eV": -11.0, "upper_mark_eV": -0.6}, "B 2p": {"electrons_per_atom": 2.4, "centre_eV": -5.05, "lower_mark_eV": null, "upper_mark_eV": -1.5}, "C 2p": {"electrons_per_atom": 3.3, "centre_eV": -5.09, "lower_mark_eV": -9.6, "upper_mark_eV": -1.7}}, "states_at_the_fermi_level_per_eV_per_atom": 0.2, "mean_states_per_eV_per_atom_in_ranges_from_the_fermi_level": {"−1.5 to 0 eV": 0.21, "−0.3 to 0 eV": 0.17, "0 to 0.3 eV": 0.22, "0 to 1.5 eV": 0.2}, "shares_at_the_fermi_level_percent": {"Y 4d": 52, "B 2p": 32, "C 2p": 9, "the rest": 7}, "states_at_the_fermi_level_per_eV_per_atom_of_its_element": {"Y 4d": 0.42, "B 2p": 0.13, "C 2p": 0.077}}, "ground_state": {"method": "r²SCAN", "program": "our DFT code", "energy_above_hull_meV_per_atom": 0, "magnetic_order": "none"}, "notes_on_the_results": {"notes": ["Part of B 2p lies far down, among the s bands, which pull its lower mark down to −11.4 eV, so that isn't given as a value.", "Within 1.5 eV of the Fermi level the density of states, per eV and atom and averaged over about 0.1 eV, is highest (0.38) at the lower end of that range. Within 1.5 eV of the Fermi level it is lowest (0.14) at −0.65 eV."]}, "run_times": {"this_property": ["Our DFT code, r²SCAN single point with density of states (16 atoms, 300 k-points, 1,800-point k-mesh for the density of states): 21 s on 16 vCPUs (AMD EPYC)."]}}